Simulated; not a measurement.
{"formula": "NiO", "space_group": "Fm-3m", "property": "the electronic and static permittivities, Born charges and optical vibrations at Γ", "method": {"name": "a repeat of the dielectric response, starting from the crystal as relaxed in r²SCAN+U (U = 2.4 eV on Ni)", "program": "VASP 6.6.1", "run_in": "PBEsol+U", "the_first_calculation_was_run_in": "PBEsol+U", "as_run": ["VASP calculated the response to a field by perturbation theory, and the vibrations at Γ from displacements in PBEsol+U, for the crystal as our DFT code relaxed it, in its magnetic order and averaged over that order's domains."], "by_quantity": ["birefringence: PBEsol+U, of the electrons alone, at long wavelengths, on the crystal relaxed again in that; in size", "electronic permittivity, static permittivity: PBEsol+U, on the crystal relaxed again in that", "refractive index: PBEsol+U, of the electrons alone, at long wavelengths, on the crystal relaxed again in that"], "the_first_calculation_in_general": "Perturbation theory gives the electronic permittivity and Born charges, without dispersion corrections. Where it can't take the ground state's functional, the crystal is relaxed in another. Harmonic vibrations give the ions' part. Against measurements, r²SCAN's electronic permittivity was typically 5% off (HSE06's 2%), at worst 31% high or 66% low, and the top frequency 3%. Across 120 crystals, r²SCAN's static permittivity was typically 4% off below 20, and 21% above. Our DFT code gives the electrons' response and force constants. A repeat uses VASP. Our own scripts take slopes where VASP gives only forces or Berry phases, impose symmetry and sum rules, find the modes, and apply Gonze and Lee's formulas.", "caveats": ["VASP's response to a field is on a fixed k-mesh, and unlike our DFT code's has no test of its own error."]}, "notes": ["VASP calculated the response to a field by perturbation theory, and the vibrations at Γ from displacements in PBEsol+U, for the crystal as our DFT code relaxed it, in its magnetic order and averaged over that order's domains.", "VASP's response to a field is on a fixed k-mesh, and unlike our DFT code's has no test of its own error."], "values": {"electronic_permittivity": 5.35, "static_permittivity": 11.5, "refractive_index": 2.312, "birefringence": 0, "lowest_optical_vibration_at_Γ_in_cm⁻¹": 390, "highest_vibration_at_Γ_without_the_longitudinal_shift_in_cm⁻¹": 390, "highest_vibration_at_Γ_with_the_longitudinal_shift_in_cm⁻¹": 573}, "structure": {"cell": {"a": 4.183}, "sites": [["Ni", "4a", 0, 0, 0], ["O", "4b", 0.5, 0.5, 0.5]], "relaxed_in": "r²SCAN+U (U = 2.4 eV on Ni)", "starting_structure": "a measured one from the Crystallography Open Database"}, "notes_on_the_results": {"notes": ["Electronic permittivity ε∞, with the ions held: 5.35. Well below the gap and above the vibrations, the mean gives a refractive index of 2.312.", "Born charges in e, as means over directions: Ni +2.10, O −2.10.", "Static permittivity, with the ions free and the cell held: 11.5. The ions' part comes from the vibration at 390 cm⁻¹, whose kinetic energy is 79% O and 21% Ni.", "Optical vibrations at Γ, without the longitudinal shift, in cm⁻¹: 390* (×3). Those marked * are infrared-active. With the field that a long polar wave brings, the highest frequency in any direction is 573 cm⁻¹."]}, "run_times": {"this_calculation": ["VASP, PBEsol+U DFPT permittivity and Born charges with their ground state (4 atoms, 784 k-points, spin-polarised): 6.5 min on 16 vCPUs (AMD EPYC).", "VASP, PBEsol+U forces in one displaced cell for Γ phonons, 2 runs (4 atoms, 256 k-points, spin-polarised): 32 to 35 s each on 16 vCPUs.", "Together these used 2.0 vCPU-hours."]}}